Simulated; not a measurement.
{"formula": "TaNb6Al", "space_group": "Pm-3", "property": "Bader charges", "method": {"name": "r²SCAN, with Bader's analysis of the density", "program": "our DFT code", "known_error": "In our tests on over 100 crystals, our DFT code's and VASP's mean charges of an element differed by 0.01 e in the median, and by about 0.3 e at most, in perchlorates, where our DFT code's match a calculation with all the electrons."}, "notes": ["A Bader charge is not an oxidation state: in a salt it's usually smaller, and in an alloy it also counts how the atoms share the space.", "Our own script averages the atoms' charges, and gives any maximum of the density on a bond between two like atoms of a non-metal or metalloid to those atoms.", "Electrons between the atoms, as in an electride, count as an atom's unless the density has a maximum there.", "The values leave out spin–orbit coupling."], "values": {"mean_charges_e": {"Ta": -0.45, "Nb": 0.14, "Al": -0.41}, "mean_basin_volumes_Å3": {"Ta": 20.0, "Nb": 17.7, "Al": 16.7}}, "structure": {"cell": {"a": 5.231}, "sites": [["Ta", "1a", 0, 0, 0], ["Nb", "6f", 0.2477, 0, 0.5], ["Al", "1b", 0.5, 0.5, 0.5]], "relaxed_in": "r²SCAN", "starting_structure": "a calculated one from the Alexandria database"}, "ground_state": {"method": "r²SCAN", "program": "our DFT code", "energy_above_hull_meV_per_atom": 0, "magnetic_order": "none"}, "run_times": {"this_property": ["Our DFT code, r²SCAN single point with Bader charges (8 atoms, 686 k-points): 37 s on 4 vCPUs (AMD EPYC)."]}}